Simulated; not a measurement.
{"step": "CH3C(CH2)O* → CH3C(CH)O* + H*", "face": "Mo(110)", "about": "Part of a network of reactions for the thermal atomic layer deposition of Mo on itself. The slab was cut from the crystal at rev-vdW-DF2's lattice (a = 3.149 Å), and is 6.7 Å thick, with its lowest 50% of atoms held. In rev-vdW-DF2's tests of this slab with Cl, CO and an adatom, a finer k-mesh than the energies' moved an energy of adsorption by up to 0.03 eV (1.5%), a wider cell (where the site was the same) by 0.02 eV (0.8%), and more held layers by 0.02 eV (0.9%), where the percentages are of those energies' mean size. ", "method": "Plane-wave PAW DFT in our DFT code. rev-vdW-DF2 made the structures and vibrations, from starts that learned potentials proposed, and r²SCAN+rVV10, optB88-vdW and RPBE are single points on those structures. optB88-vdW is close kin to rev-vdW-DF2, so their agreement shows little, and RPBE has no dispersion, so it binds large fragments too weakly. A star marks what is adsorbed. Each fragment is alone in its cell on a clean face, where a film that grows is crowded and rough. Energies are electronic, with no zero-point energy unless they say so. The slab is Mo64, with its lowest 32 atoms held, in a cell of 1.12 nm² by 25 Å, with a dipole correction. Its k-mesh is 2×2 shifted for structures and 3×3 for energies, which are extrapolated from a Gaussian smearing of 0.2 eV. Each energy had a search for lower electronic states. rev-vdW-DF2's also tested for a magnet, and the other methods have spin only where it found one. Wavenumbers are with the slab held still, so by the reduced mass the stretch of a bond to one of its atoms is too low, by up to about half where that atom is much the lighter. Reactants and products are each at their lowest found, and apart, from runs that aren't among those timed here. Atoms count as bonded within 1.22 times the sum of their covalent radii plus 0.1 Å, and hollows of different stacking aren't told apart.", "search": "The learned potential PET-MAD began 18 scans and 40 guesses with the bonds half made, and refined the lowest, which it also tried at 24 other places. Another learned potential climbed from 32 copies of the lowest tops. DFT tried 4 of the lowest paths, and a lower one may exist. Moves between sites and conformers are taken to be faster than the step. One calculator jumped between all these structures, which is the likely cause of any warning on its trajectory's energy.", "known_errors": ["Against 15 barriers of small molecules on Ru, Rh, Ir and NiAl, derived from measurements (three are those of functionals that match molecular beams, one of them RPBE), the mean absolute error was 0.41 eV (46% of the mean size) in rev-vdW-DF2, 0.50 (55%) in r²SCAN+rVV10, 0.35 (39%) in optB88-vdW and 0.16 (18%) in RPBE. On average rev-vdW-DF2 put the 7 from the gas 0.56 eV (77%) too low, the 5 splittings on the surface 0.29 eV (31%) too low and the 3 recombinations 0.28 eV (22%) too high. In rev-vdW-DF2, 29 differences between them of over 0.2 eV (0.87 on average) were 58% off, and 86% had the right sign. So rev-vdW-DF2 missed our pass mark (0.2 eV and 25%, with differences under 50% off and 85% right in sign). RPBE met it. Trends between faces are barely tested. No measured case had a halogen, a precursor or a large ligand, or was on Mo or a silicide.", "A random 162 steps were searched again on PET-MAD alone, about three times as hard and from another seed. In rev-vdW-DF2 its top was over 0.1 eV lower (about 14% of a typical barrier) in 24, and that much higher in 11. Only 10 of the lower ones were converged saddles that lead to the products, and those were at most 0.5 eV lower.", "As a test of the program alone, VASP made r²SCAN+rVV10 single points on the same structures for 1099 steps of smaller fragments without spin. Its barriers differed from our DFT code's by a mean 0.004 eV (0.6% of their mean size), and by at most 0.03."], "outcome": "The top is a saddle that was converged on DFT's forces, with a negative curvature along its mode. DFT relaxations from its two sides gave the structures before and after it. Those could stop at 0.05 eV/Å, so either may be a shelf and no true minimum.", "top_above_the_reactants_eV": {"rev-vdW-DF2": 0.44, "r²SCAN+rVV10": 0.46, "optB88-vdW": 0.47, "RPBE": 0.47, "range": "0.03 eV, 7% of their mean size (0.03 eV without RPBE)"}, "reaction_energy_eV": {"rev-vdW-DF2": -0.43, "r²SCAN+rVV10": -0.52, "optB88-vdW": -0.38, "RPBE": -0.38, "range": "0.14 eV, 33% of their mean size (0.14 eV without RPBE)", "signs": "agree"}, "rates": {"about": "By transition-state theory, at kT/h over the highest in free energy of the top and the two sides, with no tunnelling, diffusion or count of equivalent paths. Where two fragments meet, a constant is per site, and is to be multiplied by both coverages. The adsorbate's atoms vibrate harmonically on a rigid slab, with imaginary modes and those under 50 cm⁻¹ raised to that, which understates the entropy of what is loosely bound.", "°C": [200, 300, 400], "forward": {"rev-vdW-DF2_zero_point_change_to_the_top_eV": -0.13, "rev-vdW-DF2_prefactor_over_the_top_at_300_°C_per_s": "9.9e+12", "log10_rate_constant_per_s": {"rev-vdW-DF2": [9.6, 10.2, 10.7], "r²SCAN+rVV10": [9.3, 10.0, 10.5], "optB88-vdW": [9.2, 10.0, 10.5], "RPBE": [9.3, 10.0, 10.5], "range": [0.4, 0.2, 0.2], "range_without_RPBE": [0.4, 0.2, 0.2]}}, "backward": {"rev-vdW-DF2_zero_point_change_to_the_top_eV": 0.01, "rev-vdW-DF2_prefactor_over_the_top_at_300_°C_per_s": "1.2e+13", "log10_rate_constant_per_s": {"rev-vdW-DF2": [3.6, 5.3, 6.5], "r²SCAN+rVV10": [2.4, 4.3, 5.7], "optB88-vdW": [3.8, 5.5, 6.6], "RPBE": [3.9, 5.5, 6.7], "range": [1.5, 1.2, 1.0], "range_without_RPBE": [1.4, 1.2, 0.9]}}}, "in_rev-vdW-DF2": {"apart": {"CH3C(CH2)O*": "C to 2 Mo; H to 1 Mo; C to 1 Mo; O to 2 Mo", "CH3C(CH)O*": "C to 3 Mo; C to 2 Mo; O to 2 Mo", "H*": "H to 3 Mo"}, "along_the_path": {"before": {"eV_against_the_top_on_the_structures_mesh": -0.44, "parting_C1–H2_Å": 1.14, "bonded": "C to 2 Mo; H to 1 Mo; C to 1 Mo; O to 2 Mo"}, "top": {"eV_against_the_top_on_the_structures_mesh": 0.0, "parting_C1–H2_Å": 1.56, "bonded": "C to 2 Mo; H to 1 Mo; C to 1 Mo; O to 2 Mo"}, "after": {"eV_against_the_top_on_the_structures_mesh": -0.74, "parting_C1–H2_Å": 2.65, "bonded": "C to 2 Mo; H to 3 Mo; C to 1 Mo; O to 2 Mo"}}, "at_the_top": {"bonds_to_the_slab_Å": {"C1–Mo(s)": [2.2, 2.32], "H2–Mo(s)": [1.84], "C4–Mo(s)": [2.45], "O9–Mo(s)": [2.12, 2.17]}, "own_bonds_Å": {"C1–H3": 1.1, "C1–C4": 1.41, "C4–C5": 1.5, "C5–H6": 1.1, "C5–H7": 1.1, "C5–H8": 1.1, "C4–O9": 1.39}, "bader_charge_e": -1.18, "bader_charges_e": {"C1": -0.43, "H2": -0.16, "H3": 0.05, "C4": 0.37, "C5": 0.04, "H6": 0.02, "H7": 0.02, "H8": 0.02, "O9": -1.11}, "work_function_eV": {"clean": 4.84, "with_it": 4.37}, "d_band_centre_of_the_bonded_atoms_when_clean_eV": -0.21, "largest_move_of_a_slab_atom_Å": 0.12, "wavenumbers_cm-1": "1052i 94 125 177 211 243 271 325 501 537 581 713 789 829 976 999 1026 1181 1348 1360 1419 1433 1498 2921 2981 2997 3039", "structure_Å": "C1 0.00 0.00 1.83; H2 -1.16 -1.00 1.55; H3 -0.15 0.83 2.53; C4 1.03 -0.90 2.16; C5 1.91 -0.78 3.37; H6 2.07 0.28 3.63; H7 1.43 -1.29 4.23; H8 2.89 -1.25 3.20; O9 0.94 -2.19 1.66; Mo(s) 1.43 0.20 0.01; Mo(s) -1.37 0.14 0.11; Mo(s) 2.31 -2.51 0.07; Mo(s) -0.49 -2.48 0.05"}}, "run_times": ["a search for a fragment's poses with the learned potential PET-MAD (73 atoms): 268 s on 16 vCPUs (AMD EPYC).", "a search for a step's saddles with the learned potential PET-MAD (73 atoms): 731 s on 16 vCPUs (AMD EPYC).", "rev-vdW-DF2 search for a saddle and its ends in our DFT code, with the learned potential PET-MAD choosing the steps, 2 runs (73 atoms): 523 to 985 s each on 16 vCPUs (AMD EPYC).", "rev-vdW-DF2 relaxation of a slab in our DFT code (64 atoms): 29 s on 16 vCPUs (AMD EPYC).", "rev-vdW-DF2 single point on a slab in our DFT code, with a search for lower electronic states, 3 runs (64 to 73 atoms): 20 to 455 s each on 16 vCPUs (AMD EPYC).", "r²SCAN+rVV10 single point on a slab in our DFT code, with a search for lower electronic states, 2 runs (64 to 73 atoms): 166 to 241 s each on 16 vCPUs (AMD EPYC).", "optB88-vdW single point on a slab in our DFT code, with a search for lower electronic states, 2 runs (64 to 73 atoms): 41 to 82 s each on 16 vCPUs (AMD EPYC).", "RPBE single point on a slab in our DFT code, with a search for lower electronic states, 2 runs (64 to 73 atoms): 45 to 75 s each on 16 vCPUs (AMD EPYC).", "searches for saddles and their ends with a learned potential, and not DFT (73 atoms): 14 s on one shared H100.", "rev-vdW-DF2 force constants of an adsorbate by finite differences in our DFT code, 2 runs (73 atoms): 572 to 690 s each on 16 vCPUs (AMD EPYC)."]}